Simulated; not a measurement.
{"formula": "Nb5Ir4Au", "space_group": "P4/mmm", "property": "plasma frequency and Fermi velocity", "method": {"name": "r²SCAN", "program": "The DFT code and BoltzTraP2 26.3.1", "known_error": "In our tests on 28 metals, its plasma frequencies missed the measured ones by 13% in the median and were mostly too high, most of all in the magnets Fe and FeSn, at 1.7 and 2.6 times the measured."}, "notes": ["BoltzTraP2 interpolated the bands from 338 irreducible k-points. The sums over the Fermi surface are at 300 K, without spin–orbit coupling. The plasma frequency is Drude's, unscreened. All electrons are taken to have one mean free path λ, which isn't calculated. Correlations that make electrons heavier are left out."], "structure": {"cell": {"a": 2.858, "c": 19.777}, "sites": [["Nb", "1a", 0, 0, 0], ["Nb", "2g", 0, 0, 0.1958], ["Nb", "2g", 0, 0, 0.3902], ["Ir", "2h", 0.5, 0.5, 0.0972], ["Ir", "2h", 0.5, 0.5, 0.2946], ["Au", "1d", 0.5, 0.5, 0.5]], "relaxed_in": "r²SCAN", "starting_structure": "a calculated one from the Alexandria database"}, "values": {"plasma_frequency_eV": 6.14, "rms_fermi_velocity_1e5_m_per_s": 5.46, "resistivity_times_mean_free_path_1e-16_ohm_m2": 7.56, "lowest_plasma_frequency_eV": 4.59, "highest_plasma_frequency_eV": 6.78, "resistivity_times_mean_free_path_along_best_axis_1e-16_ohm_m2": 6.12, "resistivity_times_mean_free_path_along_worst_axis_1e-16_ohm_m2": 14.3}, "ground_state": {"method": "r²SCAN", "program": "dft", "energy_above_hull_meV_per_atom": 9, "magnetic_order": "none"}, "notes_on_the_results": {"notes": ["The plasma frequency is 6.78 eV in the ab plane and 4.59 along c, with a root mean square of 6.14. On their own k-mesh, these sums have 0.78 states per eV and atom at the Fermi level.", "The resistivity times λ is 6.12 × 10⁻¹⁶ Ω m² in the ab plane and 14.3 along c, with a harmonic mean of 7.56."]}, "run_times": {"this_property": ["r²SCAN single point with band energies (10 atoms, 288 k-points, bands at 70 k-points): 21 s on 4 vCPUs (AMD EPYC).", "r²SCAN single point with band energies, 4 runs (10 atoms, 288 k-points): from 11 s (bands at 155 k-points) to 20 s (bands at 320 k-points) on 16 vCPUs (AMD EPYC), summing to 63 s.", "BoltzTraP2, band interpolation and Boltzmann transport, 3 runs (10 atoms, 14 bands): from 8 s (70 irreducible k-points) to 12 s (155 irreducible k-points) on 4 vCPUs (AMD EPYC), summing to 31 s.", "Together these used 20 vCPU-minutes."]}}